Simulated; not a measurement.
{"material": "amorphous Hf₀.₈Mg₀.₂O₁.₁N₀.₄₇ on 4H-SiC", "family": "amorphous insulators on GaN and silicon carbide", "design": {"channel": "4H-SiC", "host": "Hf", "guest": "Mg", "share": 0.2, "nitrogen": 0.3}, "what": "one periodic stack of amorphous Hf₀.₈Mg₀.₂O₁.₁N₀.₄₇ and 4H-SiC(0001), with two interfaces", "formula": "Hf32Mg8C120H24N22O51Si120", "method": "Quenched from the melt with the learned potential PET-MAD, and partly relaxed in r²SCAN with the channel's inner planes held. The barriers use this stack's line-up, HSE06 edges for the channel, and dielectric-dependent PBE0 edges for the vibrating glass. The channel is two mirrored halves, whose backs are capped with hydrogen and face each other across a gap.", "check_against_measurements": {"summary": "Barriers for holes were compared with 18 photoemission values from three groups, mostly of simple oxides on GaN. A change of insulator within one group's values was 0.63 eV off, against 1.03 eV for predicting no change, but among the metal oxides alone it was hardly better than predicting no change. Barriers for electrons failed the same check (1.6 eV off, no better than no change), and oxynitrides, the interface's own dipole and the other properties are unchecked.", "properties": {"barrier for holes": {"bar": "missed, with an error in a change of 0.63 eV, where 0.5 was allowed and predicting no change gives 1.03", "least_change_taken_as_resolved": "0.65 eV"}}, "failed": {"barrier for electrons": "an error in a change of 1.63 eV, against a bar of 0.50 and 1.60 for predicting no change"}}, "known_limit": "Against 12 measured cases on GaN and SiC, ten of this method's conduction edges were within about 0.8 eV, as often high as low. MgO's was about 3 eV too low, and that of an oxide of Al and Ti 1.5 eV too high. So a change in the barrier for electrons between insulators was no better than predicting none.", "caveats": ["By our own rule, a cell is partly crystallised if its cations' strongest Bragg peak is over half a perfect crystal's. Glassy ones have 0.15 to 0.4 of it, and some lie between.", "The hybrid's gaps of these glasses can miss those of real films by about 2 eV either way. Silica's is 9.9 eV against a measured 8.9 (Afanas'ev and Stesmans, 2000), and MgO's barriers on GaN are 2.3 eV for holes and 0.1 for electrons, against a measured 1.2 and 2.8 (Supardan and colleagues, 2019)."], "against_photoemission": "This very pair wasn't compared. In the check's HfO₂ on 4H-SiC, the insulator's conduction edge over the channel's valence edge is 0.23 eV above one group's measured value, and the barrier for holes is 0.57 eV above one group's measured value. Nitrogen moves the valence edge, and this design may miss by another amount.", "quench_ps": 13.8, "partly_crystallised": false, "strongest_bragg_peak_of_the_cations": 0.284, "barriers_ev": {"electrons": -0.034, "holes": 1.378}, "r2scan_gap_at_one_k_point_ev": 2.528, "largest_force_left_ev_angstrom": 0.231, "structure_from_learned_potential": {"lattice_angstrom": [[9.228, 5.328, 0.0], [-9.228, 5.328, 0.0], [0.0, 0.0, 43.926]], "sites_fractional": [["Si", 0.005, 0.5049, 0.6245], ["Si", 0.1718, 0.8388, 0.6224], ["Si", 0.0039, 0.0037, 0.6269], ["Si", 0.1724, 0.3383, 0.6247], ["Si", 0.3394, 0.673, 0.6242], ["Si", 0.3356, 0.1707, 0.6242], ["Si", 0.5014, 0.5059, 0.6214], ["Si", 0.6702, 0.8398, 0.6244], ["Si", 0.5074, 0.0076, 0.6256], ["Si", 0.6697, 0.3359, 0.6246], ["Si", 0.8322, 0.6688, 0.6256], ["Si", 0.8374, 0.1728, 0.6256], ["C", 0.1718, 0.6711, 0.6097], ["C", 0.3389, 0.0054, 0.6101], ["C", 0.1689, 0.1698, 0.6102], ["C", 0.3349, 0.5052, 0.6091], ["C", 0.5035, 0.839, 0.6101], ["C", 0.5025, 0.3372, 0.6098], ["C", 0.67, 0.6723, 0.6096], ["C", 0.8377, 0.0049, 0.6109], ["C", 0.6705, 0.1709, 0.6098], ["C", 0.8361, 0.5039, 0.6105], ["C", 0.001, 0.8351, 0.6106], ["C", 0.0047, 0.3377, 0.6102], ["Si", 0.1675, 0.6671, 0.5666], ["Si", 0.3346, 0.0012, 0.5668], ["Si", 0.1664, 0.1668, 0.5671], ["Si", 0.3329, 0.5007, 0.5663], ["Si", 0.5006, 0.8346, 0.5669], ["Si", 0.5002, 0.3335, 0.5666], ["Si", 0.6679, 0.6681, 0.5665], ["Si", 0.8344, 0.0012, 0.5674], ["Si", 0.6673, 0.1671, 0.567], ["Si", 0.8337, 0.5006, 0.5671], ["Si", 0.9995, 0.8335, 0.5672], ["Si", 0.0005, 0.3337, 0.5671], ["C", 0.1667, 0.5, 0.5523], ["C", 0.3333, 0.8333, 0.5523], ["C", 0.1667, 1.0, 0.5523], ["C", 0.3333, 0.3333, 0.5523], ["C", 0.5, 0.6667, 0.5523], ["C", 0.5, 0.1667, 0.5523], ["C", 0.6667, 0.5, 0.5523], ["C", 0.8333, 0.8333, 0.5523], ["C", 0.6667, 1.0, 0.5523], ["C", 0.8333, 0.3333, 0.5523], ["C", 0.0, 0.6667, 0.5523], ["C", 0.0, 0.1667, 0.5523], ["Si", 0.1667, 0.5, 0.5092], ["Si", 0.3333, 0.8333, 0.5092], ["Si", 0.1667, 1.0, 0.5092], ["Si", 0.3333, 0.3333, 0.5092], ["Si", 0.5, 0.6667, 0.5092], ["Si", 0.5, 0.1667, 0.5092], ["Si", 0.6667, 0.5, 0.5092], ["Si", 0.8333, 0.8333, 0.5092], ["Si", 0.6667, 1.0, 0.5092], ["Si", 0.8333, 0.3333, 0.5092], ["Si", 0.0, 0.6667, 0.5092], ["Si", 0.0, 0.1667, 0.5092], ["C", 0.1667, 0.6667, 0.4949], ["C", 0.3333, 0.0, 0.4949], ["C", 0.1667, 0.1667, 0.4949], ["C", 0.3333, 0.5, 0.4949], ["C", 0.5, 0.8333, 0.4949], ["C", 0.5, 0.3333, 0.4949], ["C", 0.6667, 0.6667, 0.4949], ["C", 0.8333, 0.0, 0.4949], ["C", 0.6667, 0.1667, 0.4949], ["C", 0.8333, 0.5, 0.4949], ["C", 0.0, 0.8333, 0.4949], ["C", 0.0, 0.3333, 0.4949], ["Si", 0.1667, 0.6667, 0.4519], ["Si", 0.3333, 0.0, 0.4519], ["Si", 0.1667, 0.1667, 0.4519], ["Si", 0.3333, 0.5, 0.4519], ["Si", 0.5, 0.8333, 0.4519], ["Si", 0.5, 0.3333, 0.4519], ["Si", 0.6667, 0.6667, 0.4519], ["Si", 0.8333, 0.0, 0.4519], ["Si", 0.6667, 0.1667, 0.4519], ["Si", 0.8333, 0.5, 0.4519], ["Si", 0.0, 0.8333, 0.4519], ["Si", 0.0, 0.3333, 0.4519], ["C", 1.0, 0.5, 0.4377], ["C", 0.1667, 0.8333, 0.4377], ["C", 0.0, 0.0, 0.4377], ["C", 0.1667, 0.3333, 0.4377], ["C", 0.3333, 0.6667, 0.4377], ["C", 0.3333, 0.1667, 0.4377], ["C", 0.5, 0.5, 0.4377], ["C", 0.6667, 0.8333, 0.4377], ["C", 0.5, 1.0, 0.4377], ["C", 0.6667, 0.3333, 0.4377], ["C", 0.8333, 0.6667, 0.4377], ["C", 0.8333, 0.1667, 0.4377], ["Si", 1.0, 0.5, 0.3946], ["Si", 0.1667, 0.8333, 0.3946], ["Si", 0.0, 0.0, 0.3946], ["Si", 0.1667, 0.3333, 0.3946], ["Si", 0.3333, 0.6667, 0.3946], ["Si", 0.3333, 0.1667, 0.3946], ["Si", 0.5, 0.5, 0.3946], ["Si", 0.6667, 0.8333, 0.3946], ["Si", 0.5, 1.0, 0.3946], ["Si", 0.6667, 0.3333, 0.3946], ["Si", 0.8333, 0.6667, 0.3946], ["Si", 0.8333, 0.1667, 0.3946], ["C", 0.1667, 0.6667, 0.3802], ["C", 0.3333, 0.0, 0.3802], ["C", 0.1667, 0.1667, 0.3802], ["C", 0.3333, 0.5, 0.3802], ["C", 0.5, 0.8333, 0.3802], ["C", 0.5, 0.3333, 0.3802], ["C", 0.6667, 0.6667, 0.3802], ["C", 0.8333, 0.0, 0.3802], ["C", 0.6667, 0.1667, 0.3802], ["C", 0.8333, 0.5, 0.3802], ["C", 0.0, 0.8333, 0.3802], ["C", 0.0, 0.3333, 0.3802], ["H", 0.1667, 0.6667, 0.3559], ["H", 0.3333, 0.0, 0.3559], ["H", 0.1667, 0.1667, 0.3559], ["H", 0.3333, 0.5, 0.3559], ["H", 0.5, 0.8333, 0.3559], ["H", 0.5, 0.3333, 0.3559], ["H", 0.6667, 0.6667, 0.3559], ["H", 0.8333, 0.0, 0.3559], ["H", 0.6667, 0.1667, 0.3559], ["H", 0.8333, 0.5, 0.3559], ["H", 0.0, 0.8333, 0.3559], ["H", 0.0, 0.3333, 0.3559], ["Si", 0.9963, 0.5035, 0.9988], ["Si", 0.1651, 0.8349, 0.0009], ["Si", 0.9958, 0.0043, 0.9999], ["Si", 0.1659, 0.3349, 0.9996], ["Si", 0.3333, 0.6658, 0.9995], ["Si", 0.3286, 0.1599, 0.0012], ["Si", 0.4934, 0.494, 0.0008], ["Si", 0.66, 0.8294, 0.9992], ["Si", 0.4976, 0.9985, 0.0005], ["Si", 0.6616, 0.3332, 0.0002], ["Si", 0.8315, 0.67, 0.9997], ["Si", 0.8308, 0.1674, 0.9987], ["C", 0.1657, 0.667, 0.0135], ["C", 0.3315, 0.9977, 0.0153], ["C", 0.1645, 0.1674, 0.0139], ["C", 0.3306, 0.4993, 0.0146], ["C", 0.4971, 0.8321, 0.0142], ["C", 0.4944, 0.3293, 0.0145], ["C", 0.6624, 0.6633, 0.0137], ["C", 0.8277, 0.9988, 0.0138], ["C", 0.6643, 0.1668, 0.0138], ["C", 0.8299, 0.502, 0.0138], ["C", 0.9981, 0.8364, 0.0138], ["C", 0.9989, 0.3355, 0.0133], ["Si", 0.1667, 0.6665, 0.057], ["Si", 0.3331, 0.9995, 0.0579], ["Si", 0.166, 0.1669, 0.0573], ["Si", 0.3326, 0.4999, 0.0575], ["Si", 0.4996, 0.8331, 0.0572], ["Si", 0.4992, 0.3327, 0.0576], ["Si", 0.6661, 0.6661, 0.0571], ["Si", 0.8322, 0.9999, 0.0569], ["Si", 0.6666, 0.1666, 0.0571], ["Si", 0.8328, 0.5004, 0.0571], ["Si", 0.9994, 0.8339, 0.0573], ["Si", 0.9999, 0.3339, 0.0568], ["C", 0.1667, 0.5, 0.0715], ["C", 0.3333, 0.8333, 0.0715], ["C", 0.1667, 1.0, 0.0715], ["C", 0.3333, 0.3333, 0.0715], ["C", 0.5, 0.6667, 0.0715], ["C", 0.5, 0.1667, 0.0715], ["C", 0.6667, 0.5, 0.0715], ["C", 0.8333, 0.8333, 0.0715], ["C", 0.6667, 1.0, 0.0715], ["C", 0.8333, 0.3333, 0.0715], ["C", 0.0, 0.6667, 0.0715], ["C", 0.0, 0.1667, 0.0715], ["Si", 0.1667, 0.5, 0.1146], ["Si", 0.3333, 0.8333, 0.1146], ["Si", 0.1667, 1.0, 0.1146], ["Si", 0.3333, 0.3333, 0.1146], ["Si", 0.5, 0.6667, 0.1146], ["Si", 0.5, 0.1667, 0.1146], ["Si", 0.6667, 0.5, 0.1146], ["Si", 0.8333, 0.8333, 0.1146], ["Si", 0.6667, 1.0, 0.1146], ["Si", 0.8333, 0.3333, 0.1146], ["Si", 0.0, 0.6667, 0.1146], ["Si", 0.0, 0.1667, 0.1146], ["C", 0.1667, 0.6667, 0.129], ["C", 0.3333, 0.0, 0.129], ["C", 0.1667, 0.1667, 0.129], ["C", 0.3333, 0.5, 0.129], ["C", 0.5, 0.8333, 0.129], ["C", 0.5, 0.3333, 0.129], ["C", 0.6667, 0.6667, 0.129], ["C", 0.8333, 0.0, 0.129], ["C", 0.6667, 0.1667, 0.129], ["C", 0.8333, 0.5, 0.129], ["C", 0.0, 0.8333, 0.129], ["C", 0.0, 0.3333, 0.129], ["Si", 0.1667, 0.6667, 0.172], ["Si", 0.3333, 0.0, 0.172], ["Si", 0.1667, 0.1667, 0.172], ["Si", 0.3333, 0.5, 0.172], ["Si", 0.5, 0.8333, 0.172], ["Si", 0.5, 0.3333, 0.172], ["Si", 0.6667, 0.6667, 0.172], ["Si", 0.8333, 0.0, 0.172], ["Si", 0.6667, 0.1667, 0.172], ["Si", 0.8333, 0.5, 0.172], ["Si", 0.0, 0.8333, 0.172], ["Si", 0.0, 0.3333, 0.172], ["C", 1.0, 0.5, 0.1862], ["C", 0.1667, 0.8333, 0.1862], ["C", 0.0, 0.0, 0.1862], ["C", 0.1667, 0.3333, 0.1862], ["C", 0.3333, 0.6667, 0.1862], ["C", 0.3333, 0.1667, 0.1862], ["C", 0.5, 0.5, 0.1862], ["C", 0.6667, 0.8333, 0.1862], ["C", 0.5, 1.0, 0.1862], ["C", 0.6667, 0.3333, 0.1862], ["C", 0.8333, 0.6667, 0.1862], ["C", 0.8333, 0.1667, 0.1862], ["Si", 1.0, 0.5, 0.2293], ["Si", 0.1667, 0.8333, 0.2293], ["Si", 0.0, 0.0, 0.2293], ["Si", 0.1667, 0.3333, 0.2293], ["Si", 0.3333, 0.6667, 0.2293], ["Si", 0.3333, 0.1667, 0.2293], ["Si", 0.5, 0.5, 0.2293], ["Si", 0.6667, 0.8333, 0.2293], ["Si", 0.5, 1.0, 0.2293], ["Si", 0.6667, 0.3333, 0.2293], ["Si", 0.8333, 0.6667, 0.2293], ["Si", 0.8333, 0.1667, 0.2293], ["C", 0.1667, 0.6667, 0.2436], ["C", 0.3333, 0.0, 0.2436], ["C", 0.1667, 0.1667, 0.2436], ["C", 0.3333, 0.5, 0.2436], ["C", 0.5, 0.8333, 0.2436], ["C", 0.5, 0.3333, 0.2436], ["C", 0.6667, 0.6667, 0.2436], ["C", 0.8333, 0.0, 0.2436], ["C", 0.6667, 0.1667, 0.2436], ["C", 0.8333, 0.5, 0.2436], ["C", 0.0, 0.8333, 0.2436], ["C", 0.0, 0.3333, 0.2436], ["H", 0.1667, 0.6667, 0.268], ["H", 0.3333, 0.0, 0.268], ["H", 0.1667, 0.1667, 0.268], ["H", 0.3333, 0.5, 0.268], ["H", 0.5, 0.8333, 0.268], ["H", 0.5, 0.3333, 0.268], ["H", 0.6667, 0.6667, 0.268], ["H", 0.8333, 0.0, 0.268], ["H", 0.6667, 0.1667, 0.268], ["H", 0.8333, 0.5, 0.268], ["H", 0.0, 0.8333, 0.268], ["H", 0.0, 0.3333, 0.268], ["O", 0.6867, 0.6634, 0.8406], ["Hf", 0.0079, 0.1978, 0.931], ["Mg", 0.1703, 0.5307, 0.9361], ["O", 0.6827, 0.0098, 0.717], ["Hf", 0.3601, 0.2801, 0.9295], ["N", 0.0485, 0.7015, 0.7291], ["O", 0.4736, 0.4751, 0.9631], ["Hf", 0.48, 0.9075, 0.8148], ["O", 0.6664, 0.8411, 0.6618], ["O", 0.7141, 0.5178, 0.7265], ["O", 0.9106, 0.9374, 0.8453], ["O", 0.873, 0.348, 0.7218], ["Hf", 0.4901, 0.6074, 0.811], ["Mg", 0.3305, 0.9989, 0.6841], ["Hf", 0.9179, 0.4204, 0.8743], ["N", 0.0082, 0.3643, 0.9095], ["O", 0.8293, 0.6354, 0.7772], ["Hf", 0.4294, 0.2872, 0.8232], ["O", 0.3899, 0.6945, 0.7876], ["N", 0.1878, 0.3482, 0.6644], ["O", 0.0434, 0.9484, 0.7907], ["O", 0.7308, 0.2496, 0.8945], ["Hf", 0.2357, 0.6841, 0.7523], ["Hf", 0.3401, 0.9554, 0.9327], ["O", 0.5047, 0.4582, 0.9082], ["O", 0.0142, 0.7349, 0.8281], ["O", 0.1668, 0.842, 0.9631], ["Hf", 0.8924, 0.5221, 0.7493], ["N", 0.5144, 0.0123, 0.6654], ["O", 0.1956, 0.7339, 0.9141], ["O", 0.0003, 0.2371, 0.8364], ["Hf", 0.7164, 0.8828, 0.8653], ["N", 0.0108, 0.0025, 0.6659], ["N", 0.9011, 0.1396, 0.7791], ["N", 0.3661, 0.8598, 0.722], ["Hf", 0.634, 0.4791, 0.6855], ["O", 0.3307, 0.5804, 0.9023], ["N", 0.4425, 0.0775, 0.8307], ["O", 0.8737, 0.0197, 0.9014], ["O", 0.3594, 0.1584, 0.7834], ["Hf", 0.8642, 0.7673, 0.8106], ["O", 0.4075, 0.3791, 0.7111], ["N", 0.1844, 0.2153, 0.9023], ["O", 0.5327, 0.6812, 0.715], ["N", 0.9885, 0.5181, 0.9597], ["O", 0.8444, 0.3813, 0.8309], ["Hf", 0.4983, 0.6355, 0.9334], ["Hf", 0.6709, 0.5449, 0.88], ["O", 0.3403, 0.6541, 0.9619], ["Hf", 0.6769, 0.1877, 0.6922], ["O", 0.6577, 0.3357, 0.963], ["Hf", 0.3068, 0.7273, 0.8762], ["Hf", 0.7476, 0.9682, 0.7565], ["O", 0.2748, 0.7834, 0.8342], ["O", 0.1785, 0.8407, 0.6605], ["O", 0.4989, 0.5155, 0.659], ["Mg", 0.041, 0.8909, 0.7443], ["Hf", 0.8232, 0.8569, 0.9346], ["O", 0.1287, 0.5353, 0.8586], ["Hf", 0.3649, 0.3074, 0.7545], ["Hf", 0.3917, 0.0313, 0.7479], ["N", 0.6724, 0.0397, 0.8462], ["Hf", 0.5137, 0.8491, 0.6927], ["N", 0.0518, 0.5183, 0.7751], ["Hf", 0.9965, 0.6838, 0.9318], ["Hf", 0.0686, 0.1498, 0.8042], ["O", 0.8463, 0.6958, 0.9614], ["Hf", 0.0134, 0.6825, 0.683], ["Mg", 0.6779, 0.6538, 0.7494], ["O", 0.4234, 0.1486, 0.9095], ["O", 0.1734, 0.3361, 0.9612], ["Mg", 0.8265, 0.859, 0.6865], ["N", 0.6475, 0.8061, 0.9606], ["N", 0.8401, 0.1899, 0.6644], ["O", 0.5727, 0.3445, 0.8581], ["O", 0.4826, 0.9895, 0.9631], ["N", 0.662, 0.334, 0.6639], ["N", 0.8208, 0.6636, 0.6665], ["Hf", 0.1675, 0.1578, 0.6904], ["O", 0.6848, 0.7904, 0.7871], ["O", 0.5499, 0.1985, 0.7263], ["Mg", 0.0504, 0.3385, 0.7531], ["O", 0.3218, 0.1394, 0.9637], ["O", 0.1997, 0.3049, 0.7761], ["O", 0.2118, 0.5188, 0.7232], ["O", 0.453, 0.9277, 0.8957], ["Mg", 0.079, 0.5924, 0.818], ["Hf", 0.2142, 0.9384, 0.8224], ["N", 0.2375, 0.0628, 0.7258], ["N", 0.8524, 0.5459, 0.8983], ["O", 0.33, 0.1632, 0.6618], ["O", 0.6132, 0.0307, 0.7812], ["O", 0.2011, 0.9375, 0.8696], ["N", 0.6725, 0.7326, 0.9008], ["O", 0.498, 0.7596, 0.8477], ["O", 0.2816, 0.8723, 0.782], ["O", 0.358, 0.6784, 0.6627], ["O", 0.3661, 0.4362, 0.8396], ["Hf", 0.5427, 0.1266, 0.8724], ["O", 0.8419, 0.8625, 0.7334], ["Hf", 0.0066, 0.3425, 0.6869], ["Hf", 0.8111, 0.33, 0.9379], ["Hf", 0.0797, 0.0201, 0.8789], ["N", 0.5051, 0.4528, 0.7861], ["O", 0.0595, 0.2247, 0.7181], ["O", 0.0075, 0.8681, 0.9129], ["Mg", 0.202, 0.3891, 0.8708], ["Hf", 0.3513, 0.5176, 0.6918], ["N", 0.8409, 0.1824, 0.9599], ["Hf", 0.8058, 0.191, 0.8153], ["N", 0.02, 0.5194, 0.6636], ["O", 0.2113, 0.1373, 0.8358], ["O", 0.9873, 0.0183, 0.9623]]}, "structure_after_r2scan": {"lattice_angstrom": [[9.228, 5.328, 0.0], [-9.228, 5.328, 0.0], [0.0, 0.0, 43.926]], "sites_fractional": [["Si", 0.0042, 0.5023, 0.6241], ["Si", 0.1709, 0.8362, 0.6216], ["Si", 0.0031, 0.0025, 0.6262], ["Si", 0.17, 0.3351, 0.6247], ["Si", 0.3389, 0.6704, 0.624], ["Si", 0.3328, 0.1682, 0.6239], ["Si", 0.4999, 0.5023, 0.621], ["Si", 0.6694, 0.8378, 0.6239], ["Si", 0.5054, 0.0042, 0.6255], ["Si", 0.6667, 0.3341, 0.6246], ["Si", 0.8323, 0.6668, 0.6253], ["Si", 0.8341, 0.1705, 0.6253], ["C", 0.1713, 0.669, 0.6095], ["C", 0.3378, 0.0035, 0.6098], ["C", 0.1678, 0.1683, 0.6098], ["C", 0.3339, 0.5027, 0.6091], ["C", 0.5027, 0.8368, 0.61], ["C", 0.5005, 0.3345, 0.6095], ["C", 0.669, 0.6699, 0.6097], ["C", 0.8363, 0.0034, 0.6106], ["C", 0.668, 0.1691, 0.6098], ["C", 0.8347, 0.5015, 0.6105], ["C", 0.0003, 0.8334, 0.6104], ["C", 0.0028, 0.3351, 0.61], ["Si", 0.1677, 0.6666, 0.5665], ["Si", 0.3347, 0.0009, 0.5667], ["Si", 0.1663, 0.1668, 0.5669], ["Si", 0.3327, 0.5002, 0.5663], ["Si", 0.5004, 0.8343, 0.5668], ["Si", 0.4999, 0.3329, 0.5665], ["Si", 0.6678, 0.6676, 0.5665], ["Si", 0.8342, 0.0011, 0.5673], ["Si", 0.6668, 0.1669, 0.567], ["Si", 0.8334, 0.5002, 0.5671], ["Si", 0.9993, 0.8331, 0.567], ["Si", 0.0003, 0.3332, 0.567], ["C", 0.1667, 0.5, 0.5523], ["C", 0.3333, 0.8333, 0.5523], ["C", 0.1667, 1.0, 0.5523], ["C", 0.3333, 0.3333, 0.5523], ["C", 0.5, 0.6667, 0.5523], ["C", 0.5, 0.1667, 0.5523], ["C", 0.6667, 0.5, 0.5523], ["C", 0.8333, 0.8333, 0.5523], ["C", 0.6667, 1.0, 0.5523], ["C", 0.8333, 0.3333, 0.5523], ["C", 0.0, 0.6667, 0.5523], ["C", 0.0, 0.1667, 0.5523], ["Si", 0.1667, 0.5, 0.5092], ["Si", 0.3333, 0.8333, 0.5092], ["Si", 0.1667, 1.0, 0.5092], ["Si", 0.3333, 0.3333, 0.5092], ["Si", 0.5, 0.6667, 0.5092], ["Si", 0.5, 0.1667, 0.5092], ["Si", 0.6667, 0.5, 0.5092], ["Si", 0.8333, 0.8333, 0.5092], ["Si", 0.6667, 1.0, 0.5092], ["Si", 0.8333, 0.3333, 0.5092], ["Si", 0.0, 0.6667, 0.5092], ["Si", 0.0, 0.1667, 0.5092], ["C", 0.1667, 0.6667, 0.4949], ["C", 0.3333, 0.0, 0.4949], ["C", 0.1667, 0.1667, 0.4949], ["C", 0.3333, 0.5, 0.4949], ["C", 0.5, 0.8333, 0.4949], ["C", 0.5, 0.3333, 0.4949], ["C", 0.6667, 0.6667, 0.4949], ["C", 0.8333, 0.0, 0.4949], ["C", 0.6667, 0.1667, 0.4949], ["C", 0.8333, 0.5, 0.4949], ["C", 0.0, 0.8333, 0.4949], ["C", 0.0, 0.3333, 0.4949], ["Si", 0.1667, 0.6667, 0.4519], ["Si", 0.3333, 0.0, 0.4519], ["Si", 0.1667, 0.1667, 0.4519], ["Si", 0.3333, 0.5, 0.4519], ["Si", 0.5, 0.8333, 0.4519], ["Si", 0.5, 0.3333, 0.4519], ["Si", 0.6667, 0.6667, 0.4519], ["Si", 0.8333, 0.0, 0.4519], ["Si", 0.6667, 0.1667, 0.4519], ["Si", 0.8333, 0.5, 0.4519], ["Si", 0.0, 0.8333, 0.4519], ["Si", 0.0, 0.3333, 0.4519], ["C", 1.0, 0.5, 0.4377], ["C", 0.1667, 0.8333, 0.4377], ["C", 0.0, 0.0, 0.4377], ["C", 0.1667, 0.3333, 0.4377], ["C", 0.3333, 0.6667, 0.4377], ["C", 0.3333, 0.1667, 0.4377], ["C", 0.5, 0.5, 0.4377], ["C", 0.6667, 0.8333, 0.4377], ["C", 0.5, 1.0, 0.4377], ["C", 0.6667, 0.3333, 0.4377], ["C", 0.8333, 0.6667, 0.4377], ["C", 0.8333, 0.1667, 0.4377], ["Si", 1.0, 0.5, 0.3946], ["Si", 0.1667, 0.8333, 0.3946], ["Si", 0.0, 0.0, 0.3946], ["Si", 0.1667, 0.3333, 0.3946], ["Si", 0.3333, 0.6667, 0.3946], ["Si", 0.3333, 0.1667, 0.3946], ["Si", 0.5, 0.5, 0.3946], ["Si", 0.6667, 0.8333, 0.3946], ["Si", 0.5, 1.0, 0.3946], ["Si", 0.6667, 0.3333, 0.3946], ["Si", 0.8333, 0.6667, 0.3946], ["Si", 0.8333, 0.1667, 0.3946], ["C", 0.1667, 0.6667, 0.3802], ["C", 0.3333, 0.0, 0.3802], ["C", 0.1667, 0.1667, 0.3802], ["C", 0.3333, 0.5, 0.3802], ["C", 0.5, 0.8333, 0.3802], ["C", 0.5, 0.3333, 0.3802], ["C", 0.6667, 0.6667, 0.3802], ["C", 0.8333, 0.0, 0.3802], ["C", 0.6667, 0.1667, 0.3802], ["C", 0.8333, 0.5, 0.3802], ["C", 0.0, 0.8333, 0.3802], ["C", 0.0, 0.3333, 0.3802], ["H", 0.1667, 0.6667, 0.3559], ["H", 0.3333, 0.0, 0.3559], ["H", 0.1667, 0.1667, 0.3559], ["H", 0.3333, 0.5, 0.3559], ["H", 0.5, 0.8333, 0.3559], ["H", 0.5, 0.3333, 0.3559], ["H", 0.6667, 0.6667, 0.3559], ["H", 0.8333, 0.0, 0.3559], ["H", 0.6667, 0.1667, 0.3559], ["H", 0.8333, 0.5, 0.3559], ["H", 0.0, 0.8333, 0.3559], ["H", 0.0, 0.3333, 0.3559], ["Si", 0.9965, 0.5001, 0.9987], ["Si", 0.1657, 0.8322, 0.0006], ["Si", 0.9963, 0.0016, 0.0], ["Si", 0.1661, 0.3325, 0.9995], ["Si", 0.3339, 0.6636, 0.9994], ["Si", 0.3289, 0.1578, 0.001], ["Si", 0.4937, 0.4914, 0.0009], ["Si", 0.6604, 0.8267, 0.999], ["Si", 0.4977, 0.996, 0.0003], ["Si", 0.6616, 0.3304, 0.0001], ["Si", 0.8319, 0.6668, 0.9998], ["Si", 0.8314, 0.1645, 0.9986], ["C", 0.1661, 0.6648, 0.0133], ["C", 0.3316, 0.9956, 0.0152], ["C", 0.1649, 0.1653, 0.0139], ["C", 0.331, 0.4973, 0.0145], ["C", 0.4976, 0.8304, 0.0141], ["C", 0.4949, 0.3271, 0.0145], ["C", 0.663, 0.6609, 0.0137], ["C", 0.8282, 0.9963, 0.0138], ["C", 0.6644, 0.1643, 0.0137], ["C", 0.83, 0.4992, 0.0138], ["C", 0.9987, 0.834, 0.0137], ["C", 0.9991, 0.3329, 0.0133], ["Si", 0.1667, 0.666, 0.0569], ["Si", 0.3331, 0.9991, 0.0577], ["Si", 0.1661, 0.1666, 0.0572], ["Si", 0.3325, 0.4995, 0.0574], ["Si", 0.4997, 0.8328, 0.0571], ["Si", 0.4992, 0.3322, 0.0575], ["Si", 0.6661, 0.6655, 0.0571], ["Si", 0.8319, 0.9993, 0.0569], ["Si", 0.6665, 0.166, 0.0569], ["Si", 0.8327, 0.4999, 0.057], ["Si", 0.9997, 0.8336, 0.0571], ["Si", 1.0, 0.3335, 0.0567], ["C", 0.1667, 0.5, 0.0715], ["C", 0.3333, 0.8333, 0.0715], ["C", 0.1667, 1.0, 0.0715], ["C", 0.3333, 0.3333, 0.0715], ["C", 0.5, 0.6667, 0.0715], ["C", 0.5, 0.1667, 0.0715], ["C", 0.6667, 0.5, 0.0715], ["C", 0.8333, 0.8333, 0.0715], ["C", 0.6667, 1.0, 0.0715], ["C", 0.8333, 0.3333, 0.0715], ["C", 0.0, 0.6667, 0.0715], ["C", 0.0, 0.1667, 0.0715], ["Si", 0.1667, 0.5, 0.1146], ["Si", 0.3333, 0.8333, 0.1146], ["Si", 0.1667, 1.0, 0.1146], ["Si", 0.3333, 0.3333, 0.1146], ["Si", 0.5, 0.6667, 0.1146], ["Si", 0.5, 0.1667, 0.1146], ["Si", 0.6667, 0.5, 0.1146], ["Si", 0.8333, 0.8333, 0.1146], ["Si", 0.6667, 1.0, 0.1146], ["Si", 0.8333, 0.3333, 0.1146], ["Si", 0.0, 0.6667, 0.1146], ["Si", 0.0, 0.1667, 0.1146], ["C", 0.1667, 0.6667, 0.129], ["C", 0.3333, 0.0, 0.129], ["C", 0.1667, 0.1667, 0.129], ["C", 0.3333, 0.5, 0.129], ["C", 0.5, 0.8333, 0.129], ["C", 0.5, 0.3333, 0.129], ["C", 0.6667, 0.6667, 0.129], ["C", 0.8333, 0.0, 0.129], ["C", 0.6667, 0.1667, 0.129], ["C", 0.8333, 0.5, 0.129], ["C", 0.0, 0.8333, 0.129], ["C", 0.0, 0.3333, 0.129], ["Si", 0.1667, 0.6667, 0.172], ["Si", 0.3333, 0.0, 0.172], ["Si", 0.1667, 0.1667, 0.172], ["Si", 0.3333, 0.5, 0.172], ["Si", 0.5, 0.8333, 0.172], ["Si", 0.5, 0.3333, 0.172], ["Si", 0.6667, 0.6667, 0.172], ["Si", 0.8333, 0.0, 0.172], ["Si", 0.6667, 0.1667, 0.172], ["Si", 0.8333, 0.5, 0.172], ["Si", 0.0, 0.8333, 0.172], ["Si", 0.0, 0.3333, 0.172], ["C", 1.0, 0.5, 0.1862], ["C", 0.1667, 0.8333, 0.1862], ["C", 0.0, 0.0, 0.1862], ["C", 0.1667, 0.3333, 0.1862], ["C", 0.3333, 0.6667, 0.1862], ["C", 0.3333, 0.1667, 0.1862], ["C", 0.5, 0.5, 0.1862], ["C", 0.6667, 0.8333, 0.1862], ["C", 0.5, 1.0, 0.1862], ["C", 0.6667, 0.3333, 0.1862], ["C", 0.8333, 0.6667, 0.1862], ["C", 0.8333, 0.1667, 0.1862], ["Si", 1.0, 0.5, 0.2293], ["Si", 0.1667, 0.8333, 0.2293], ["Si", 0.0, 0.0, 0.2293], ["Si", 0.1667, 0.3333, 0.2293], ["Si", 0.3333, 0.6667, 0.2293], ["Si", 0.3333, 0.1667, 0.2293], ["Si", 0.5, 0.5, 0.2293], ["Si", 0.6667, 0.8333, 0.2293], ["Si", 0.5, 1.0, 0.2293], ["Si", 0.6667, 0.3333, 0.2293], ["Si", 0.8333, 0.6667, 0.2293], ["Si", 0.8333, 0.1667, 0.2293], ["C", 0.1667, 0.6667, 0.2436], ["C", 0.3333, 0.0, 0.2436], ["C", 0.1667, 0.1667, 0.2436], ["C", 0.3333, 0.5, 0.2436], ["C", 0.5, 0.8333, 0.2436], ["C", 0.5, 0.3333, 0.2436], ["C", 0.6667, 0.6667, 0.2436], ["C", 0.8333, 0.0, 0.2436], ["C", 0.6667, 0.1667, 0.2436], ["C", 0.8333, 0.5, 0.2436], ["C", 0.0, 0.8333, 0.2436], ["C", 0.0, 0.3333, 0.2436], ["H", 0.1667, 0.6667, 0.268], ["H", 0.3333, 0.0, 0.268], ["H", 0.1667, 0.1667, 0.268], ["H", 0.3333, 0.5, 0.268], ["H", 0.5, 0.8333, 0.268], ["H", 0.5, 0.3333, 0.268], ["H", 0.6667, 0.6667, 0.268], ["H", 0.8333, 0.0, 0.268], ["H", 0.6667, 0.1667, 0.268], ["H", 0.8333, 0.5, 0.268], ["H", 0.0, 0.8333, 0.268], ["H", 0.0, 0.3333, 0.268], ["O", 0.6928, 0.6578, 0.8411], ["Hf", 0.0111, 0.1917, 0.9308], ["Mg", 0.1714, 0.5216, 0.9362], ["O", 0.6798, 0.0073, 0.7177], ["Hf", 0.3638, 0.2718, 0.9288], ["N", 0.0452, 0.6779, 0.7282], ["O", 0.4744, 0.4704, 0.9631], ["Hf", 0.498, 0.9047, 0.8158], ["O", 0.6678, 0.8392, 0.6613], ["O", 0.668, 0.4807, 0.7311], ["O", 0.9149, 0.9211, 0.8463], ["O", 0.8534, 0.3423, 0.7193], ["Hf", 0.4958, 0.598, 0.8114], ["Mg", 0.3259, 0.9948, 0.6822], ["Hf", 0.92, 0.4149, 0.8745], ["N", 0.008, 0.3563, 0.9093], ["O", 0.8529, 0.6552, 0.7723], ["Hf", 0.4401, 0.2793, 0.8222], ["O", 0.3959, 0.6823, 0.7864], ["N", 0.1811, 0.3427, 0.6643], ["O", 0.053, 0.9402, 0.7911], ["O", 0.7338, 0.2429, 0.8947], ["Hf", 0.2398, 0.6708, 0.7525], ["Hf", 0.341, 0.9444, 0.9322], ["O", 0.5089, 0.4502, 0.9083], ["O", 0.0123, 0.7146, 0.8267], ["O", 0.1688, 0.8363, 0.9628], ["Hf", 0.8937, 0.5067, 0.7501], ["N", 0.5108, 0.0063, 0.6654], ["O", 0.1961, 0.723, 0.9138], ["O", 0.0275, 0.2278, 0.8353], ["Hf", 0.7232, 0.8718, 0.8661], ["N", 0.01, 0.0029, 0.6648], ["N", 0.9284, 0.1384, 0.7782], ["N", 0.3649, 0.8409, 0.7222], ["Hf", 0.6371, 0.4856, 0.6857], ["O", 0.3344, 0.5729, 0.9024], ["N", 0.447, 0.0604, 0.8307], ["O", 0.8781, 0.0118, 0.9015], ["O", 0.3863, 0.1587, 0.7815], ["Hf", 0.8689, 0.7601, 0.8102], ["O", 0.3843, 0.3573, 0.7104], ["N", 0.1872, 0.2069, 0.9018], ["O", 0.5372, 0.669, 0.7131], ["N", 0.9889, 0.5111, 0.9595], ["O", 0.859, 0.3675, 0.8302], ["Hf", 0.4994, 0.6289, 0.9338], ["Hf", 0.6735, 0.5371, 0.8801], ["O", 0.3421, 0.6517, 0.9618], ["Hf", 0.6695, 0.1851, 0.6921], ["O", 0.6584, 0.3299, 0.9628], ["Hf", 0.3089, 0.716, 0.8759], ["Hf", 0.7658, 0.9742, 0.7556], ["O", 0.2829, 0.7701, 0.8331], ["O", 0.1776, 0.8351, 0.6595], ["O", 0.4975, 0.5059, 0.6588], ["Mg", 0.0267, 0.8578, 0.7456], ["Hf", 0.8268, 0.8504, 0.9352], ["O", 0.1314, 0.5245, 0.8587], ["Hf", 0.4509, 0.3243, 0.7511], ["Hf", 0.3666, 0.0068, 0.7465], ["N", 0.6833, 0.0316, 0.8469], ["Hf", 0.5167, 0.8441, 0.6924], ["N", 0.0511, 0.4993, 0.7745], ["Hf", 0.9985, 0.6766, 0.9318], ["Hf", 0.104, 0.1524, 0.8002], ["O", 0.8485, 0.6901, 0.9614], ["Hf", 0.0183, 0.6784, 0.6826], ["Mg", 0.686, 0.661, 0.7493], ["O", 0.4227, 0.1373, 0.9088], ["O", 0.1726, 0.333, 0.9611], ["Mg", 0.8294, 0.8583, 0.6856], ["N", 0.6501, 0.8019, 0.9604], ["N", 0.8307, 0.1875, 0.6641], ["O", 0.5797, 0.3347, 0.8578], ["O", 0.484, 0.9857, 0.9628], ["N", 0.6545, 0.334, 0.6642], ["N", 0.8233, 0.6611, 0.6668], ["Hf", 0.1621, 0.1487, 0.6918], ["O", 0.6967, 0.791, 0.7869], ["O", 0.5311, 0.1908, 0.7278], ["Mg", 0.0872, 0.3355, 0.7531], ["O", 0.322, 0.1361, 0.9636], ["O", 0.2415, 0.299, 0.7722], ["O", 0.2082, 0.5048, 0.7227], ["O", 0.4551, 0.9172, 0.8956], ["Mg", 0.0786, 0.5732, 0.8178], ["Hf", 0.2168, 0.9196, 0.8229], ["N", 0.2158, 0.0231, 0.7224], ["N", 0.8554, 0.5404, 0.8981], ["O", 0.3233, 0.1582, 0.6613], ["O", 0.6425, 0.0308, 0.784], ["O", 0.198, 0.9175, 0.8695], ["N", 0.6774, 0.7233, 0.9016], ["O", 0.5042, 0.7494, 0.8481], ["O", 0.2689, 0.8544, 0.7806], ["O", 0.3589, 0.6734, 0.6623], ["O", 0.3695, 0.4238, 0.8385], ["Hf", 0.5485, 0.117, 0.8724], ["O", 0.8431, 0.8565, 0.7317], ["Hf", 0.9989, 0.3341, 0.6871], ["Hf", 0.8111, 0.3227, 0.938], ["Hf", 0.0833, 0.0097, 0.8786], ["N", 0.5379, 0.4543, 0.7892], ["O", 0.0392, 0.207, 0.7172], ["O", 0.013, 0.8628, 0.9134], ["Mg", 0.197, 0.3699, 0.8681], ["Hf", 0.3467, 0.5079, 0.691], ["N", 0.8416, 0.1767, 0.9596], ["Hf", 0.8313, 0.1794, 0.8159], ["N", 0.0187, 0.5144, 0.6632], ["O", 0.2231, 0.1239, 0.8352], ["O", 0.9885, 0.0145, 0.9624]]}, "definitions": "The barrier for holes is the channel's valence edge less the insulator's, and that for electrons is the insulator's conduction edge less the channel's. By our own rule, the glass's valence edge passes over one filled level for every 20 anions, which in oxides usually puts it 0.2 to 0.7 eV under the highest, and with nitrogen can put it further. Its conduction edge passes over up to as many empty levels that are spread over fewer than ten atoms.", "run_times": ["r²SCAN and HSE06 on the channel's crystal (8 atoms): 8 s on 16 vCPUs (Intel Xeon).", "melt, quench and vibrations of the glass with PET-MAD, 6 runs (103 atoms): 2,665 to 5,043 s each on 4 vCPUs (AMD EPYC).", "r²SCAN relaxation of the glass in the DFT code, 6 runs (103 atoms): 160 to 564 s each on 16 vCPUs (AMD EPYC, Intel Xeon).", "levels of the glass in the DFT code, once with HSE06 and twice with dielectric-dependent PBE0, 6 runs (103 atoms): 505 to 885 s each on 16 vCPUs (AMD EPYC, Intel Xeon).", "melt and quench of the insulator on the channel with PET-MAD, 10 runs (281 atoms): 1,084 to 1,860 s each on 16 vCPUs (AMD EPYC).", "r²SCAN relaxation of the stack in the DFT code, 10 runs (377 atoms): 238 to 1,096 s each on 16 vCPUs (Intel Xeon)."]}